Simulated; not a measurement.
{"property": "hyperfine couplings of a paramagnetic defect, as ESR and ENDOR would see them", "host": "β-Ga₂O₃", "formula": "Ga2O3", "defect": "a vacancy of Ga next to an interstitial H", "symbol": "v_Ga–H_i", "charge": -1, "spin_S": "1/2", "lies_on": "site 1 of Ga's 2 kinds (4 O at a mean 1.84 Å in the crystal)", "method": "Every coupling is calculated by DFT, and not measured, in the plane-wave PAW program VASP 6.6.1 (a patched build), with the tensors as in Szász, Hornos, Marsman and Gali (Phys. Rev. B 88, 075202). Each is under its method's name: the screened hybrid HSE06; DD-PBE0, an unscreened hybrid with a share of 1/ε∞ = 0.265 of exact exchange (with ε∞ from r²SCAN in our DFT code); the meta-GGA r²SCAN; or the GGA PBEsol. With less exact exchange a trapped carrier tends to spread further. The cell has 170 sites, on r²SCAN's lattice from our DFT code, with the Γ point alone, a cutoff of 405 eV and the PAW files Ga_d_GW, H and O. The starting structure and the spin came from an earlier search over sites, shapes and spins, in r²SCAN and HSE06 in our DFT code. HSE06 relaxed it at that spin, aiming at forces under 0.05 eV/Å. Each method was then made self-consistent at that one structure and spin, from HSE06's orbitals. The contact term includes VASP's perturbative term for the core's polarisation at O, which VASP finds with a GGA's potential in every method. It leaves out the frozen core's polarisation at Ga. The calculation is scalar-relativistic, with no spin–orbit coupling, and so has no g shift and no orbital term. It has no vibrations either. Nuclear spins, moments and abundances are from EasySpin's table, after Stone (IAEA INDC(NDS)-0658 and 0650).", "lab_check": "For nuclei other than transition-metal guests' own, the method passed its check against 73 measured couplings of 45 centres: HSE06's median error in a coupling's size was 7%, with 65 within 30%. DD-PBE0's was 7%, r²SCAN's 10% and PBEsol's 19%. HSE06's median error in 16 measured quadrupole couplings' sizes was 8%, and 58 of 71 centres had the point group of their source's model. Signs weren't checked, and many of the measured values were read from abstracts or from others' tables. Another 8 measured centres have no finished calculation.", "known_error": "In tests in HSE06 on a few centres, the largest coupling of the atom with the most spin changed by up to 7% in a cell twice as large (5 centres, in SiC, AlN, Si₃N₄ and HfO₂), by up to 3% with a higher cutoff and finer grids (9 centres), and by under 1% when relaxed further (10). In the first two of those tests, weaker couplings changed by up to 11% and 6%. All of those were at the Γ point. For five more centres in smaller cells of InGaZnO₄, In₂O₃ and ZnO, three of them at a mean-value point, the higher cutoff and finer grids changed none by over 4%. In narrower gaps the spin reaches further, and the errors are larger: for Se⁺ in Si, in PBEsol, 512 sites on a mesh changed the nearest Si's coupling by about 20%, and a weaker one by over a factor of two. Each PAW file was tested on a few small radicals or free ions, against all-electron X2C in PySCF in the same functional, with the coupling's operator by our own code. Each isotope below has VASP's error in a for the worst test with s-like spin, and for the worst with pure p or d spin, whose a comes from polarisation alone, where there was such a test. Those errors are percentages of the all-electron HSE06 value, and a positive one lies on the side away from zero. With p or d spin, much of r²SCAN's and PBEsol's difference from HSE06 in a is this error in the core's treatment, so b and the atoms' spins compare the functionals more fairly. The field gradients weren't tested in that way. Quadrupole couplings of B, Zn, Ga, Ge and In may be somewhat off. Searching 61 defects again, with three times the random moves, found a lower state at 7 of their 183 stable charges (4%).", "definitions": "Couplings are for H = S·A·I, with the state's whole spin S, and include the sign of the isotope's magnetic moment. The isotropic part a is the contact term. The axial part b is half of the dipolar principal value of largest size, so an axial tensor has a + 2b along its axis and a − b across it. At g = 2, 28.0 MHz splits a line by 1 mT. Vzz is the electric field gradient's principal value of largest size, and η is |Vxx − Vyy|/|Vzz|. In the methods other than HSE06, b and Vzz are from the principal values whose axes lie nearest to HSE06's. An atom's spin is the net spin, in electrons, of all the space that is nearer to it than to any other atom, so a vacancy's is shared among its neighbours. The parts by angular momentum are those within its PAW sphere, which misses much of a diffuse orbital and can take in some of a neighbour's. Places are in Å from the defect's middle. They and the axes are in the Cartesian frame of the primitive cell below. A small v is a vacancy.", "structure_in_HSE06": {"in_words": "One Ga lies between the sites, with 6 O at 1.95 to 2.05 Å. One H lies between the sites, with 1 O at 0.97 Å. A 4-fold site of Ga is empty, 1.86 Å from the Ga and 0.99 Å from the H. A 4-fold site of Ga is empty, 1.75 Å from the Ga and 4.53 Å from the H. The two empty sites are 3.61 Å apart. Those two atoms are 2.79 Å apart. A host's atom between the sites, with an empty site beside it, has sometimes just swung aside, with its bonds whole.", "atoms_as_element_x_y_z_spin": ["Ga 0.18 0.00 0.70 0.00", "H -0.51 0.01 -2.00 0.00", "O -0.98 0.01 -2.85 0.00", "O 0.50 1.40 -0.67 0.00", "O 0.50 -1.41 -0.67 0.00", "O -0.19 -1.43 1.97 0.01", "O -0.19 1.43 1.97 0.01", "O 1.39 -0.01 4.16 0.93", "O 2.18 0.00 0.86 0.00", "O -1.86 0.00 0.44 0.00", "Ga -0.64 1.55 -3.97 0.00", "Ga -0.63 -1.53 -3.97 0.00"]}, "spin_on_all_atoms_by_element": {"HSE06": {"Ga": -0.02, "H": 0.0, "O": 1.02}, "DD-PBE0": {"Ga": -0.02, "H": 0.0, "O": 1.02}, "r²SCAN": {"Ga": -0.02, "H": 0.0, "O": 1.02}, "PBEsol": {"Ga": -0.01, "H": 0.0, "O": 1.01}}, "isotopes": {"⁶⁹Ga": {"I": "3/2", "γ/2π_MHz/T": 10.248, "Q_barn": 0.171, "natural_abundance_percent": 60.108, "tests_on_radicals": {"with s-like spin": {"all_electron_a_in_HSE06_MHz": 1783, "VASP's_error_percent": {"HSE06": -1, "r²SCAN": -3, "PBEsol": 0}}, "with pure p spin": {"all_electron_a_in_HSE06_MHz": -310, "VASP's_error_percent": {"HSE06": 22, "r²SCAN": 31, "PBEsol": 5}}, "VASP's_error_in_b_in_HSE06_percent": -2}}, "¹H": {"I": "1/2", "γ/2π_MHz/T": 42.577, "natural_abundance_percent": 99.9885, "tests_on_radicals": {"with s-like spin": {"all_electron_a_in_HSE06_MHz": 1440, "VASP's_error_percent": {"HSE06": 0, "r²SCAN": 1, "PBEsol": 0}}}}, "¹⁷O": {"I": "5/2", "γ/2π_MHz/T": -5.774, "Q_barn": -0.0256, "natural_abundance_percent": 0.038, "tests_on_radicals": {"with s-like spin": {"all_electron_a_in_HSE06_MHz": -275, "VASP's_error_percent": {"HSE06": 3, "r²SCAN": 15, "PBEsol": 6}}, "with pure p spin": {"all_electron_a_in_HSE06_MHz": -58.8, "VASP's_error_percent": {"HSE06": 5, "r²SCAN": 69, "PBEsol": 19}}, "VASP's_error_in_b_in_HSE06_percent": 2}}}, "about_the_shells": "No symmetry was imposed on the runs. The approximate point group has those of the crystal's operations that keep the nearby atoms within 0.07 Å (0.2 Å in a flexible network, if its bonds match), and the main spins and their couplings within 15%, in HSE06 or on a mesh if one was run. Spins and tensors are averaged over it, since the supercell and its k-point often have less symmetry than the defect. Where they split like nuclei by more than that, the group found is too low. A shell is the nuclei of one element that lie about as far from the defect's middle and whose principal values match within about 5% of the largest, by symmetry or by chance. Its values are their mean, and its place, neighbours and axis are those of one of them. Only the defect's own atoms, those with the most spin and the most strongly coupled are given, and none that lies nearly as close to the defect's image in the next cell. The values are for one frozen structure, whose spin can be gathered on fewer atoms than ESR finds. A real centre that hops or tunnels between like distortions shows their average, and one on another of the host's sites may differ.", "approximate_point_group": "Cs", "shells": [{"nucleus": "⁶⁹Ga", "count": 1, "role": "the defect's own", "place_Å": "0.18 0.00 0.70", "from_the_nearest_atom_with_the_most_spin_Å": 3.66, "neighbours": "6 O at 1.95 to 2.05 Å", "spin_on_each_atom": {"HSE06": 0.0, "DD-PBE0": 0.0, "r²SCAN": 0.0, "PBEsol": -0.001}, "isotropic_a_MHz": {"HSE06": -1.71, "DD-PBE0": -1.6, "r²SCAN": -4.13, "PBEsol": -10.8}, "axial_b_MHz": {"HSE06": 0.39, "DD-PBE0": 0.39, "r²SCAN": 0.4, "PBEsol": 0.38}, "principal_values_in_HSE06_MHz": [-2.13, -2.08, -0.93], "axis_of_b_in_HSE06": "0.30 0.00 0.95", "quadrupole_coupling_eQVzz/h_MHz": {"HSE06": 18.6, "DD-PBE0": 18.7, "r²SCAN": 18.0, "PBEsol": 18.0}, "η_in_HSE06": 0.49}, {"nucleus": "¹H", "count": 1, "role": "the defect's own", "place_Å": "-0.51 0.01 -2.00", "from_the_nearest_atom_with_the_most_spin_Å": 6.45, "neighbours": "1 O at 0.97 Å", "spin_on_each_atom": {"HSE06": 0.0, "DD-PBE0": 0.0, "r²SCAN": 0.0, "PBEsol": 0.0}, "isotropic_a_MHz": {"HSE06": 0.01, "DD-PBE0": 0.0, "r²SCAN": 0.0, "PBEsol": -0.03}, "axial_b_MHz": {"HSE06": 0.32, "DD-PBE0": 0.32, "r²SCAN": 0.33, "PBEsol": 0.38}, "principal_values_in_HSE06_MHz": [0.65, -0.43, -0.2], "axis_of_b_in_HSE06": "0.26 0.00 0.97"}, {"nucleus": "¹⁷O", "count": 1, "role": "the one with the most spin in HSE06", "place_Å": "1.39 -0.01 4.16", "neighbours": "2 Ga at 1.98 Å", "spin_on_each_atom": {"HSE06": 0.932, "DD-PBE0": 0.936, "r²SCAN": 0.89, "PBEsol": 0.76}, "spin_in_its_sphere_in_HSE06": {"s": 0.013, "p": 0.733}, "isotropic_a_MHz": {"HSE06": -47.1, "DD-PBE0": -48.5, "r²SCAN": -102, "PBEsol": -26.6}, "core's_part_of_a_in_HSE06_MHz": 116, "axial_b_MHz": {"HSE06": -135, "DD-PBE0": -136, "r²SCAN": -131, "PBEsol": -110}, "principal_values_in_HSE06_MHz": [-318, 89.5, 87.1], "axis_of_b_in_HSE06": "0.82 0.00 0.57", "quadrupole_coupling_eQVzz/h_MHz": {"HSE06": -14.7, "DD-PBE0": -14.8, "r²SCAN": -13.9, "PBEsol": -10.9}, "η_in_HSE06": 0.31}, {"nucleus": "⁶⁹Ga", "count": 2, "place_Å": "0.94 1.55 5.29", "from_the_nearest_atom_with_the_most_spin_Å": 1.98, "neighbours": "6 O at 1.92 to 2.09 Å", "spin_on_each_atom": {"HSE06": -0.007, "DD-PBE0": -0.007, "r²SCAN": -0.008, "PBEsol": -0.006}, "spin_in_its_sphere_in_HSE06": {"s": -0.005, "p": -0.008, "d": 0.001}, "isotropic_a_MHz": {"HSE06": -85.1, "DD-PBE0": -84.5, "r²SCAN": -89.8, "PBEsol": -91.6}, "axial_b_MHz": {"HSE06": -0.7, "DD-PBE0": -0.73, "r²SCAN": -0.83, "PBEsol": -0.43}, "principal_values_in_HSE06_MHz": [-86.5, -84.8, -84.1], "axis_of_b_in_HSE06": "0.07 0.79 0.62", "quadrupole_coupling_eQVzz/h_MHz": {"HSE06": 11.5, "DD-PBE0": 11.6, "r²SCAN": 10.9, "PBEsol": 10.8}, "η_in_HSE06": 0.16}, {"nucleus": "¹⁷O", "count": 2, "place_Å": "2.86 1.50 5.91", "from_the_nearest_atom_with_the_most_spin_Å": 2.74, "neighbours": "4 Ga at 1.87 to 2.09 Å", "spin_on_each_atom": {"HSE06": 0.024, "DD-PBE0": 0.024, "r²SCAN": 0.031, "PBEsol": 0.041}, "spin_in_its_sphere_in_HSE06": {"s": 0.001, "p": 0.022}, "isotropic_a_MHz": {"HSE06": -4.28, "DD-PBE0": -4.42, "r²SCAN": -5.24, "PBEsol": -2.08}, "core's_part_of_a_in_HSE06_MHz": 3.72, "axial_b_MHz": {"HSE06": -4.79, "DD-PBE0": -4.66, "r²SCAN": -5.91, "PBEsol": -7.09}, "principal_values_in_HSE06_MHz": [-13.9, 0.57, 0.45], "axis_of_b_in_HSE06": "0.50 0.54 0.68", "quadrupole_coupling_eQVzz/h_MHz": {"HSE06": -2.32, "DD-PBE0": -2.32, "r²SCAN": -2.18, "PBEsol": -2.19}, "η_in_HSE06": 0.38}, {"nucleus": "⁶⁹Ga", "count": 1, "place_Å": "-0.55 -0.01 7.97", "from_the_nearest_atom_with_the_most_spin_Å": 4.27, "neighbours": "4 O at 1.82 to 1.86 Å", "spin_on_each_atom": {"HSE06": 0.0, "DD-PBE0": 0.0, "r²SCAN": 0.0, "PBEsol": 0.0}, "isotropic_a_MHz": {"HSE06": -4.06, "DD-PBE0": -3.87, "r²SCAN": -5.83, "PBEsol": -7.65}, "axial_b_MHz": {"HSE06": 0.39, "DD-PBE0": 0.38, "r²SCAN": 0.43, "PBEsol": 0.46}, "principal_values_in_HSE06_MHz": [-4.46, -4.44, -3.29], "axis_of_b_in_HSE06": "-0.54 0.00 0.84", "quadrupole_coupling_eQVzz/h_MHz": {"HSE06": 15.7, "DD-PBE0": 15.8, "r²SCAN": 15.3, "PBEsol": 15.0}, "η_in_HSE06": 0.78}, {"nucleus": "⁶⁹Ga", "count": 2, "place_Å": "4.21 -1.53 4.63", "from_the_nearest_atom_with_the_most_spin_Å": 3.24, "neighbours": "4 O at 1.83 to 1.87 Å", "spin_on_each_atom": {"HSE06": -0.001, "DD-PBE0": -0.001, "r²SCAN": -0.001, "PBEsol": -0.001}, "isotropic_a_MHz": {"HSE06": -3.08, "DD-PBE0": -3.02, "r²SCAN": -3.54, "PBEsol": -4.49}, "axial_b_MHz": {"HSE06": 0.42, "DD-PBE0": 0.42, "r²SCAN": 0.41, "PBEsol": 0.39}, "principal_values_in_HSE06_MHz": [-3.61, -3.37, -2.24], "axis_of_b_in_HSE06": "0.83 -0.50 0.24", "quadrupole_coupling_eQVzz/h_MHz": {"HSE06": 15.2, "DD-PBE0": 15.2, "r²SCAN": 14.9, "PBEsol": 14.9}, "η_in_HSE06": 0.59}], "agreement_between_methods": {"about": "Each is against HSE06. The overlap is 1 − Σ|s − s′|/Σ(|s| + |s′|) over all atoms, and is 1 where their spins are the same. The counts and the mean are over the shells above that have a principal value of 5 MHz or more in HSE06, and the mean is of the changes' sizes, in the principal value whose axis lies nearest to that of HSE06's largest. DD-PBE0 has nearly HSE06's share of exact exchange in this host, so their agreement is little test.", "DD-PBE0": {"overlap_of_the_atoms'_spins": 1.0, "shells_with_the_same_sign_of_a": "3 of 3", "same_strongest_shell": true, "mean_change_in_the_largest_principal_value_percent": 1}, "r²SCAN": {"overlap_of_the_atoms'_spins": 0.96, "shells_with_the_same_sign_of_a": "3 of 3", "same_strongest_shell": true, "mean_change_in_the_largest_principal_value_percent": 14}, "PBEsol": {"overlap_of_the_atoms'_spins": 0.83, "shells_with_the_same_sign_of_a": "3 of 3", "same_strongest_shell": true, "mean_change_in_the_largest_principal_value_percent": 16}}, "host_crystal": {"space_group": "C2/m", "primitive_cell_Å": ["0.0000 3.0398 0.0000", "-1.3888 0.0000 5.6410", "6.1283 -1.5199 0.0022"], "supercell_matrix": [[-2, -2, -1], [-4, 1, 0], [1, -1, -2]], "nearest_image_Å": 12.6}, "run_times": ["a rough start in PBEsol or PBEsol+U, an HSE06 relaxation, and the couplings in HSE06 and then in the three other methods, in VASP (170 atoms): 10,294 s on 32 vCPUs (AMD EPYC)."]}